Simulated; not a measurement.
{"formula": "NaLaIn2Br6", "space_group": "R3", "property": "band gap", "method": {"name": "HSE06, without phonons or spin–orbit coupling, but for the values that name the coupling", "program": "dft"}, "notes": ["HSE06's band edges were sought on its k-mesh, at points where the ground state's bands lie at or near their edges, and where its own levels pointed to a narrower gap. So a place that symmetry doesn't fix is usually taken from those bands, and is only rough.", "Coordinates of k are in the reciprocal axes of the conventional cell."], "structure": {"cell": {"a": 7.999, "c": 19.084}, "sites": [["Na", "3a", 0, 0, 0], ["La", "3a", 0, 0, 0.4955], ["In", "3a", 0, 0, 0.2738], ["In", "3a", 0, 0, 0.7797], ["Br", "9b", 0.0771, 0.72, 0.0653], ["Br", "9b", 0.0821, 0.3513, 0.57]], "relaxed_in": "r²SCAN+rVV10", "starting_structure": "a calculated one from the Alexandria database"}, "values": {"band_gap_eV": 4.06, "gap_type": "indirect, but nearly direct", "valence_top_at": "near k = (0, 0, 1.17)", "conduction_bottom_at": "zone-boundary point k = (0, 0, 1.5)", "least_direct_gap_eV": 4.09, "least_direct_gap_at": "zone-boundary point k = (0, 0, 1.5)", "band_gap_with_spin_orbit_eV": 3.98}, "ground_state": {"method": "r²SCAN+rVV10", "program": "dft", "energy_above_hull_meV_per_atom": 68, "band_gap_eV": 3.41, "magnetic_order": "none"}, "notes_on_the_results": {"notes": ["At their nearest, the two edges' k-points lie 0.11 Å⁻¹ apart.", "The gap with spin–orbit coupling is HSE06's, less the 0.08 eV that the coupling takes from the gap in r²SCAN on this structure."], "on_the_method": {"known_error": "In our tests on ten ionic halides to which it gave 4 to 6 eV, HSE06 was 1.1 to 2.6 eV narrower than the measured band gap."}}, "run_times": {"this_property": ["HSE06 single point with band energies (10 atoms, 16 k-points, bands at 4 k-points): 14 s on 16 vCPUs (AMD EPYC).", "r²SCAN single point, 2 runs (10 atoms): 8 s (3×3×3 k-mesh) and 27 s (5×5×5 k-mesh) on 4 vCPUs (Intel Xeon).", "r²SCAN single point with band energies, 3 runs (10 atoms, 3×3×3 k-mesh): from 15 s (bands at 7 k-points) to 30 s (bands at 48 k-points) on 4 vCPUs (Intel Xeon), summing to 64 s.", "r²SCAN+SOC single point with band energies (10 atoms, 3×3×3 k-mesh, with a search for the band edges over many further k-points): 16 s on 16 vCPUs (AMD EPYC).", "Together these used 15 vCPU-minutes.", "Of these, the runs added for a study of the band edges with spin–orbit coupling (methods run: r²SCAN, r²SCAN+SOC) used 11 vCPU-minutes.", "A calculation may also rest on runs that weren't added for it."]}}